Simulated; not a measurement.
{"formula": "Ca2AgRuO6", "space_group": "R3", "property": "lattice thermal conductivity", "of": {"temperature_K": 300}, "method": {"name": "the phonons' Boltzmann equation with three-phonon, four-phonon and isotope scattering but none by spins, and wave-like tunnelling between branches, on forces from r²SCAN", "program": "The DFT code, phono3py 4.13 and FourPhonon 1.3, with our own scripts for the force constants", "known_error": "In our test of r²SCAN near 300 K on 44 crystals that are bonded in three dimensions, it lay typically 13% above single crystals' measured values and 50% above polycrystals', and one in ten was off by a factor of 2. None of those was a metal or a magnet, or held hydrogen."}, "notes": ["The crystal is taken as perfectly ordered, and any mixing of its elements on one kind of site, as in a solid solution, would usually lower the conductivity, and greatly if their masses differ widely.", "The conductivity is a mean over directions, for the perfect lattice as it is at 0 K, whether or not that survives to this temperature.", "The force constants were fitted to the forces in 142 randomly displaced supercells, without the long-range forces of Born charges, for which the crystal's gap in r²SCAN is too narrow.", "The forces are those of the ferrimagnetic state that was calculated, at 0 K. Heat that the spins carry is left out, and so is their scattering of phonons. That scattering would lower the lattice's part, above all where the spins are disordered. In our test at 300 K, MnF₂, MnO and MnTe, and NiO and Fe₂O₃ with a U, came out at 0.7 to 1.4 times their measured conductivities, but Cr₂O₃ at 3.4 times.", "The strongest bonds set the cubic forces' share, which says little of a loosely held atom.", "The carriers' medians are weighted by the heat that each mode carries, and that of the free path needn't be the product of the other two. These medians follow whichever modes still carry the heat, so more scattering can raise them.", "Branches are counted from the lowest at each wavevector.", "The phonons' mesh has 1,215 wavevectors, and a listed mode's share of the heat is that of all its equivalent wavevectors together. The modes nearest Γ also stand for the longer waves that the mesh misses, so their shares, and those of the lowest frequencies, depend on the mesh.", "Tunnelling between branches is in the conductivity, and is left out of the shares of the heat and of the medians.", "An element's sites are numbered in the order in which the structure lists them.", "The heat capacity and the diffusivity too are the vibrations' alone.", "Wavevectors q are in the reciprocal axes of the conventional cell.", "The remaining notes are on the crystal's structure and ground state.", "r²SCAN can choose the wrong magnetic order, or give one to a crystal that really has none."], "caution": "The crystal's structure or ground state is in some doubt; see the notes after the results.", "values": {"conductivity_W_per_m_K": 3.6, "conductivity_by_axis_W_per_m_K": {"a": 3.7, "b": 3.7, "c": 3.3}, "isotopically_pure_conductivity_W_per_m_K": 3.6, "conductivity_in_100_nm_grains_W_per_m_K": 2.7, "conductivity_by_axis_within_one_100_nm_grain_W_per_m_K": {"a": 2.8, "b": 2.8, "c": 2.5}, "frequency_below_which_heat_is_carried_in_100_nm_grains_cm-1": {"50%": 70, "90%": 170}, "percent_of_heat_by_the_lowest_three_branches_in_100_nm_grains": 72, "lattice_thermal_diffusivity_mm2_per_s": 1.3, "isochoric_heat_capacity_MJ_per_m3_K": 2.69, "heat_carriers": {"median_free_path_nm": 23, "median_speed_km_per_s": 2.7, "median_lifetime_ps": 6.9, "percent_of_heat_capacity_that_carries_half_the_heat": 0.81}, "frequency_below_which_heat_is_carried_cm-1": {"50%": 57, "90%": 148}, "percent_of_heat_by_frequency_cm-1": {"0 to 25": 13, "25 to 50": 26, "50 to 75": 25, "75 to 100": 14, "100 to 125": 7, "125 to 150": 5, "150 to 175": 3, "175 to 200": 2, "200 to 225": 2, "over 225": 4}, "percent_of_heat_by_branch": {"1": 21, "2": 28, "3": 29, "4": 5, "5": 3, "6": 3, "7 to 30": 10}, "modes_that_carry_the_most_heat": [{"branch": 3, "at": "q = (1/9, 0, 0)", "equivalent_wavevectors": 6, "frequency_cm-1": 46, "speed_km_per_s": 5.9, "lifetime_ps": 17, "percent_of_heat": 6.4}, {"branch": 3, "at": "q = (1/9, 0, 1/5)", "equivalent_wavevectors": 6, "frequency_cm-1": 52, "speed_km_per_s": 5.7, "lifetime_ps": 14, "percent_of_heat": 3.8}, {"branch": 2, "at": "q = (0, 1/9, 1/5)", "equivalent_wavevectors": 6, "frequency_cm-1": 26, "speed_km_per_s": 2.9, "lifetime_ps": 46, "percent_of_heat": 3.2}, {"branch": 3, "at": "q = (0, 1/9, 1/5)", "equivalent_wavevectors": 6, "frequency_cm-1": 52, "speed_km_per_s": 5.7, "lifetime_ps": 9.4, "percent_of_heat": 2.6}, {"branch": 2, "at": "q = (1/9, 0, 0)", "equivalent_wavevectors": 6, "frequency_cm-1": 24, "speed_km_per_s": 2.9, "lifetime_ps": 27, "percent_of_heat": 2.4}, {"branch": 1, "at": "q = (0, 1/9, 1/5)", "equivalent_wavevectors": 6, "frequency_cm-1": 24, "speed_km_per_s": 2.7, "lifetime_ps": 38, "percent_of_heat": 2.3}, {"branch": 1, "at": "q = (1/9, 0, 0)", "equivalent_wavevectors": 6, "frequency_cm-1": 19, "speed_km_per_s": 2.7, "lifetime_ps": 30, "percent_of_heat": 2.3}, {"branch": 3, "at": "q = (0, 0, 1/5)", "equivalent_wavevectors": 2, "frequency_cm-1": 23, "speed_km_per_s": 4.7, "lifetime_ps": 50, "percent_of_heat": 2.3}], "heat_capacity_weighted_anharmonic_linewidth_percent_of_frequency": 3.2, "cubic_forces_at_classical_thermal_displacements_percent_of_harmonic": 19, "four_phonon_percent_of_heat_carrying_phonons_scattering": 6, "tunnelling_percent_of_conductivity": 10}, "structure": {"cell": {"a": 5.604, "c": 13.826}, "sites": [["Ag", "3a", 0, 0, 0], ["Ca", "3a", 0, 0, 0.2308], ["Ca", "3a", 0, 0, 0.7328], ["Ru", "3a", 0, 0, 0.5077], ["O", "9b", 0.0356, 0.7497, 0.6], ["O", "9b", 0.0769, 0.3458, 0.1086]], "relaxed_in": "r²SCAN", "starting_structure": "a calculated one from the Alexandria database"}, "ground_state": {"method": "r²SCAN", "program": "dft", "energy_above_hull_meV_per_atom": 80, "magnetic_order": "ferrimagnetic"}, "notes_on_the_results": {"notes": ["The conductivity would be 6% higher without four-phonon scattering, and 1% lower in the relaxation-time approximation.", "Our own correction for the longest sound waves, which phono3py's mesh samples poorly, gives 11% of the conductivity.", "The grains' walls are taken to scatter every phonon. The conductivity in grains includes 0.35 W/(m K) of tunnelling, which was calculated again with the walls' scattering added to the modes' widths. The values by axis within one grain include tunnelling.", "Tunnelling isn't calculated again for the mean values without four-phonon scattering and with one isotope of each element, but is held at 0.35 W/(m K).", "By the fitted force constants, the lowest optical mode at Γ is 145 cm⁻¹, moving the atoms mostly along c, with 48% of its kinetic energy on Ag, 22% on Ca (12% on Ca2), 16% on Ru and 14% on O; and the lowest mode of the waves that double the cell, at q = (0, 1/2, 1), is 74 cm⁻¹, with 28% of its kinetic energy on Ca (16% on Ca1 and 12% on Ca2), 28% on O (14% on O2 and 14% on O1), 24% on Ag and 20% on Ru. A mode can be low because its atoms are heavy, so these shares needn't show which atom is held most loosely.", "A separate calculation of its harmonic spectrum, by frozen waves, found no imaginary mode at its own wavevectors.", "The remaining notes are on the crystal's structure and ground state.", "Without a U, the gap in r²SCAN of a compound with moments on an open d shell can be several times too narrow.", "The ground state leaves out spin–orbit coupling, which is strong on Ru, and can change or remove the moments, and with them the order and any gap."]}, "run_times": {"this_property": ["Drawing of randomly displaced supercells: 2 s on 4 vCPUs (AMD EPYC).", "r²SCAN single point, 146 runs (spin-polarised): from 18 s (30 atoms, 50 k-points) to 1.8 min (50 atoms, 72 k-points) on 16 vCPUs, summing to 1.8 h.", "phono3py and FourPhonon, phonon Boltzmann transport with three-phonon scattering and randomly sampled four-phonon processes, after a fit of force constants to given forces (10 atoms, 1,215 three-phonon q-points): 6.5 min on 16 vCPUs (AMD EPYC).", "Together these used 31 vCPU-hours."]}}